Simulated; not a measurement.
{"material": "amorphous Si₅₆Al₃₇Zr₇ oxynitride with 6% N", "family": "silicate glasses and oxynitrides", "design": {"base": "Si", "second": "Al", "second_percent": 37, "third": "Zr", "third_percent": 7, "fourth": null, "fourth_percent": 0, "nitrogen": 6}, "nominal_atomic_percent": {"Al": 13.4, "N": 3.83, "O": 59.97, "Si": 20.27, "Zr": 2.53}, "method": "One cell of this glass, which learned potentials quenched from the melt and DFT then relaxed. One cell's values scatter about the glass's. Springs kept the hot anions from pairing. So fast a quench leaves more disorder than a real glass has, and the composition may really crystallise or unmix. VASP then calculated the cells in r²SCAN+rVV10 at one k-point, without spin. A learned potential proposes how the ions follow a strain or a field, and directions in which it slides are pinned. That can leave one cell's modulus a fifth too high. The moduli are Voigt's averages, an upper bound. Neighbours are counted within 1.32 times the cation's usual distance to its three nearest anions, and their means are over the cations. The mean bond length averages each kind of bond's median. The formation energy is from the elements' crystals and molecules, with no correction. The electrons' responses are plain r²SCAN's. The spectrum is of independent electrons on a finer mesh, with the empty bands raised by HSE06's shift. Tauc's line is fitted where α is 30,000 to 200,000 per cm, and no gap is given where it ends well below the cells' lowest transitions. The index is at 633 nm, from ε∞ in a finite field, with that spectrum's dispersion.", "check_against_measurements": {"summary": "Against measurements on dense films and bulk glasses of oxides and oxynitrides, this method's mean error, and its root-mean-square error in a change, were: density 1% low and 5% (45 cases); Young's modulus 18% low and 21% (29 cases); index 1% high and 3% (34 cases); dielectric constant κ 3% low and 37% (76 cases); Tauc gap 13% low and 23% (31 cases, and 1 with no value). Over amorphous materials of all sorts, they were 1% high and 2% for 50 bond lengths, and 1% high and 13% for 53 coordination numbers. No formation energy or thermal conductivity was compared.", "properties": {"density": {"bar": "met", "least_change_taken_as_resolved": "12%"}, "Young's modulus": {"bar": "missed, with an error in a change of 21% (23% among films), against a bar of 11% and 64% for predicting no change", "least_change_taken_as_resolved": "26%"}, "refractive index": {"bar": "missed, with an error in a change of 4.1% among films, against a bar of 3.5% and 19% for predicting no change", "least_change_taken_as_resolved": "7%"}, "dielectric constant κ": {"bar": "missed, with an error in a change of 37% (45% among films), against a bar of 15% and 90% for predicting no change", "least_change_taken_as_resolved": "45%"}, "Tauc gap": {"bar": "missed, with an error in a change of 23%, against a bar of 9% and 39% for predicting no change", "least_change_taken_as_resolved": "26%"}, "mean bond length": {"bar": "missed, with an error in a change of 2.7% among films, against a bar of 2% and 22% for predicting no change", "least_change_taken_as_resolved": "4%"}, "mean coordination number": {"bar": "missed, with an error in a change of 13% (15% among films), against a bar of 10% and 69% for predicting no change", "least_change_taken_as_resolved": "17%"}}}, "atoms_in_the_cell": {"Al": 12, "N": 4, "O": 58, "Si": 20, "Zr": 3}, "density_g_per_cm3": 2.999, "youngs_modulus_gpa": 103.676, "mean_coordination": 4.257, "mean_bond_length_angstrom": 1.748, "formation_energy_ev_per_atom": -2.927, "static_dielectric_constant": 6.587, "refractive_index": 1.664, "tauc_gap_ev": 5.613, "bulk_modulus_gpa": 60.88, "shear_modulus_gpa": 42.624, "electronic_dielectric_constant": 2.721, "hse06_gap_between_levels_at_gamma_ev": 4.988, "failures": [], "structure_from_the_learned_potential": {"cubic_cell_side_angstrom": 10.593, "positions_angstrom": {"Al": [[5.515, 8.397, 5.706], [2.752, 3.395, 0.2], [0.365, 4.661, 3.719], [5.698, 8.086, 8.879], [8.125, 9.881, 10.294], [8.775, 3.945, 6.27], [8.551, 7.785, 5.177], [9.038, 2.046, 1.173], [5.662, 2.692, 5.661], [1.506, 3.314, 5.851], [6.31, 1.445, 2.694], [2.088, 9.725, 1.964]], "N": [[9.205, 3.493, 10.577], [8.673, 4.71, 8.081], [2.288, 3.925, 7.526], [0.257, 0.187, 7.116]], "O": [[3.366, 6.535, 6.154], [4.845, 4.965, 7.56], [2.491, 0.822, 8.606], [5.237, 0.146, 2.191], [8.521, 6.689, 6.471], [3.973, 3.555, 9.597], [10.552, 0.848, 4.398], [3.133, 10.077, 6.719], [4.724, 9.068, 4.315], [6.641, 6.721, 8.451], [2.134, 1.707, 5.984], [6.411, 8.372, 2.385], [5.945, 0.748, 6.001], [10.52, 1.635, 1.918], [5.459, 0.76, 9.551], [9.043, 2.126, 8.244], [4.738, 4.339, 5.102], [3.356, 4.174, 1.669], [7.008, 4.937, 2.969], [8.612, 10.206, 8.688], [2.129, 0.579, 2.926], [2.32, 1.781, 0.417], [7.247, 3.279, 5.93], [1.397, 5.054, 5.164], [8.54, 0.495, 6.044], [7.928, 6.688, 0.813], [9.234, 4.321, 4.489], [9.557, 7.079, 3.872], [1.144, 3.02, 3.884], [10.492, 3.559, 6.62], [5.831, 6.704, 5.668], [5.791, 2.487, 1.238], [5.437, 2.464, 3.858], [10.349, 6.184, 0.263], [7.213, 8.973, 5.342], [0.954, 6.413, 7.374], [2.712, 6.618, 0.753], [5.499, 9.056, 7.407], [6.694, 8.761, 10.326], [7.739, 0.939, 0.416], [3.756, 8.729, 1.808], [9.901, 9.087, 5.074], [9.076, 7.268, 8.992], [8.039, 2.6, 2.567], [1.38, 7.639, 5.012], [0.136, 0.865, 9.713], [9.3, 8.852, 0.489], [1.156, 4.224, 10.463], [3.984, 5.994, 3.134], [1.899, 9.835, 0.241], [6.846, 2.971, 9.421], [1.296, 5.647, 2.626], [7.327, 0.412, 3.704], [4.615, 2.439, 7.189], [0.859, 8.743, 2.706], [9.784, 4.497, 2.227], [4.1, 8.263, 9.608], [5.282, 6.797, 0.709]], "Si": [[8.365, 4.096, 3.104], [1.941, 0.528, 7.033], [1.718, 0.645, 10.095], [4.725, 5.645, 6.099], [6.279, 1.837, 10.43], [9.773, 0.675, 8.4], [8.138, 6.355, 8.009], [10.301, 4.605, 0.625], [2.778, 5.689, 2.105], [8.386, 3.369, 9.095], [10.026, 0.048, 5.64], [6.644, 7.616, 0.988], [9.227, 7.322, 0.01], [0.865, 1.513, 3.225], [3.895, 3.722, 8.013], [1.78, 6.428, 5.978], [0.232, 8.094, 3.985], [7.219, 0.064, 5.228], [3.892, 7.662, 0.474], [5.086, 9.288, 2.781]], "Zr": [[4.678, 0.362, 7.702], [5.103, 4.284, 2.987], [0.618, 4.687, 8.259]]}}, "structure_relaxed_by_dft": {"cubic_cell_side_angstrom": 10.586, "positions_angstrom": {"Al": [[5.512, 8.395, 5.697], [2.754, 3.389, 0.202], [0.36, 4.664, 3.728], [5.706, 8.084, 8.868], [8.115, 9.884, 10.3], [8.778, 3.915, 6.265], [8.539, 7.787, 5.156], [9.026, 2.059, 1.178], [5.654, 2.685, 5.655], [1.514, 3.305, 5.838], [6.307, 1.452, 2.686], [2.097, 9.715, 1.962]], "N": [[9.184, 3.506, 10.577], [8.671, 4.708, 8.059], [2.289, 3.911, 7.52], [0.254, 0.177, 7.114]], "O": [[3.364, 6.537, 6.159], [4.849, 4.964, 7.558], [2.48, 0.822, 8.604], [5.24, 0.152, 2.176], [8.534, 6.72, 6.47], [3.981, 3.543, 9.598], [10.551, 0.846, 4.396], [3.138, 10.063, 6.721], [4.712, 9.07, 4.313], [6.648, 6.718, 8.449], [2.135, 1.698, 5.974], [6.407, 8.367, 2.389], [5.938, 0.746, 5.987], [10.506, 1.636, 1.919], [5.446, 0.755, 9.555], [9.049, 2.135, 8.238], [4.725, 4.329, 5.1], [3.329, 4.172, 1.674], [6.995, 4.945, 2.975], [8.589, 10.21, 8.689], [2.135, 0.576, 2.924], [2.322, 1.775, 0.422], [7.248, 3.258, 5.915], [1.4, 5.051, 5.165], [8.534, 0.497, 6.038], [7.934, 6.682, 0.821], [9.23, 4.329, 4.497], [9.54, 7.072, 3.853], [1.139, 3.021, 3.883], [10.495, 3.539, 6.61], [5.83, 6.701, 5.66], [5.78, 2.508, 1.24], [5.433, 2.46, 3.858], [10.354, 6.182, 0.274], [7.204, 8.973, 5.322], [0.949, 6.408, 7.38], [2.712, 6.61, 0.752], [5.508, 9.05, 7.394], [6.693, 8.754, 10.325], [7.726, 0.954, 0.423], [3.756, 8.723, 1.805], [9.886, 9.081, 5.057], [9.084, 7.259, 8.995], [8.024, 2.605, 2.572], [1.37, 7.637, 5.008], [0.131, 0.86, 9.714], [9.298, 8.857, 0.495], [1.158, 4.211, 10.463], [3.981, 5.993, 3.141], [1.905, 9.819, 0.239], [6.841, 2.968, 9.405], [1.285, 5.66, 2.638], [7.328, 0.419, 3.688], [4.618, 2.435, 7.184], [0.865, 8.736, 2.696], [9.781, 4.484, 2.234], [4.106, 8.247, 9.592], [5.282, 6.783, 0.71]], "Si": [[8.354, 4.101, 3.113], [1.937, 0.521, 7.029], [1.716, 0.64, 10.092], [4.721, 5.641, 6.093], [6.263, 1.846, 10.424], [9.765, 0.673, 8.394], [8.146, 6.36, 7.997], [10.296, 4.603, 0.631], [2.77, 5.692, 2.114], [8.38, 3.376, 9.086], [10.019, 0.044, 5.635], [6.642, 7.605, 0.992], [9.235, 7.323, 0.018], [0.868, 1.511, 3.222], [3.899, 3.718, 8.012], [1.776, 6.429, 5.98], [0.227, 8.085, 3.97], [7.217, 0.069, 5.213], [3.891, 7.654, 0.47], [5.081, 9.287, 2.777]], "Zr": [[4.681, 0.36, 7.694], [5.096, 4.271, 2.978], [0.618, 4.673, 8.25]]}}, "run_times": ["melt and quench on the learned potential PET-MAD-S 1.6, 6 runs (97 to 102 atoms): 5,489 to 7,896 s each on 4 vCPUs (AMD EPYC).", "r²SCAN+rVV10 relaxation in VASP, 6 runs (97 to 102 atoms): 290 to 812 s each on 16 vCPUs (AMD EPYC, Intel Xeon).", "r²SCAN response to a field in VASP, 4 runs (97 to 102 atoms): 696 to 1,567 s each on 16 vCPUs (AMD EPYC, Intel Xeon).", "r²SCAN+rVV10 force constants in VASP, 4 runs (97 to 102 atoms): 381 to 509 s each on 16 vCPUs (AMD EPYC, Intel Xeon).", "r²SCAN+rVV10 elastic constants in VASP, 6 runs (97 to 102 atoms): 522 to 974 s each on 16 vCPUs (AMD EPYC, Intel Xeon).", "HSE06 levels in VASP, 4 runs (97 to 102 atoms): 92 to 144 s each on 16 vCPUs (AMD EPYC, Intel Xeon).", "r²SCAN optical spectrum in VASP, 4 runs (97 to 102 atoms): 427 to 615 s each on 16 vCPUs (AMD EPYC, Intel Xeon).", "r²SCAN response to a field in VASP (again, by damped steps, as the Born charges had missed their sum rule) (102 atoms): 1,159 s on 16 vCPUs (Intel Xeon)."]}